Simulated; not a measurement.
{"formula": "Cu3Ag2Au3", "space_group": "Immm", "property": "Mössbauer parameters", "of": {"nucleus": "197Au"}, "method": {"name": "r²SCAN", "program": "dft", "known_error": "Those of linear gold(I) were 11 to 38% too small, and those of square-planar gold(III) up to 1.9 mm/s off, most of all where the measured one is near zero."}, "notes": ["Spin–orbit coupling is left out, which can move the gradients at and beside Au. In our tests it moved some heavy elements' by next to nothing, and Bi's in Bi₂Se₃ by over half."], "structure": {"cell": {"a": 3.585, "b": 4.104, "c": 16.575}, "sites": [["Cu", "2a", 0, 0, 0], ["Cu", "4j", 0.5, 0, 0.3799], ["Ag", "4i", 0, 0, 0.2562], ["Au", "2c", 0.5, 0.5, 0], ["Au", "4j", 0.5, 0, 0.1205]], "relaxed_in": "r²SCAN", "starting_structure": "a calculated one from the Alexandria database"}, "values": {"sites": {"Au1": {"isomer_shift_mm_per_s": null, "quadrupole_splitting_mm_per_s": 0.79, "Vzz_1e21_V_per_m2": 7.33, "asymmetry": 0.3, "Vzz_axis": "along a"}, "Au2": {"isomer_shift_mm_per_s": null, "quadrupole_splitting_mm_per_s": 0.71, "Vzz_1e21_V_per_m2": 6.72, "asymmetry": 0.06, "Vzz_axis": "along a"}}}, "ground_state": {"method": "r²SCAN", "program": "dft", "energy_above_hull_meV_per_atom": 43, "magnetic_order": "none"}, "notes_on_the_results": {"notes": ["The parameters are for atoms at rest. Velocities are for the γ ray of 77.3 keV. The splitting has the sign of eQVzz, for the ground level's tabulated quadrupole moment Q of +547 mb (Stone, IAEA, INDC(NDS)-0833, 2021). A site's number counts its element's sites in the structure's order.", "At Au1 the isomer shift comes out as +1.48 mm/s.", "At Au2 the isomer shift comes out as +1.57 mm/s.", "By Löwdin's projections in the DFT code, Au1's d orbitals hold 9.76 electrons, and dxy + dx²−y² − (dxz + dyz)/2 − dz² is −0.01, with z along the axis of Vzz; Au2's d orbitals hold 9.78 electrons, and dxy + dx²−y² − (dxz + dyz)/2 − dz² is −0.01, with z along the axis of Vzz. These counts move charge from anions to cations, so they compare only between sites with like neighbours, and to about 0.03 electron. A positive imbalance makes Vzz more positive, but uneven p orbitals, which aren't counted, often outweigh it.", "The isomer shift is against a source in Pt, from the density at the nucleus by a straight line that is fitted to the measured shifts of 12 sites. It misses those by nearly a fifth of their range, so the shift isn't given as a value."]}, "run_times": {"this_property": ["r²SCAN single point with electric field gradients (8 atoms, 3,456 k-points): 1.8 min on 4 vCPUs (Intel Xeon).", "r²SCAN single point with electric field gradients on a coarser k-mesh as a check (8 atoms, 1,600 k-points): 1.9 min on 4 vCPUs (Intel Xeon).", "r²SCAN single point (8 atoms, 720 k-points): 25 s on 4 vCPUs (AMD EPYC).", "Together these used 17 vCPU-minutes."]}}